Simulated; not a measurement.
{"series": "Au adatoms at steps of Os", "what_changes": "the step", "about": "These values are gathered from the members' own records, and the series may have further members that aren't given here. A pair of members is compared in the methods that have both. The methods disagree on it if two put it in opposite orders, each by more than any stated margin, and it's otherwise too close to tell if one is within that margin. Signs are counted likewise. A percentage is null where the mean size is within the margin. Agreement between methods doesn't show that they're right.", "quantities": [{"quantity": "barrier for hopping along the step's foot, in eV", "methods_and_checks": ["Plane-wave PAW in the DFT code. Sites and paths were searched on a learned potential that was corrected to each member's first method, and were converged in every semilocal one, while any hybrid's values are single points. The steps lie only four to six rows apart, and wider terraces weren't tried. That, the slab's thinness and its k-mesh can each move a small value by a large part of itself. A barrier for hopping is the highest saddle on the lowest route that was found from the adatom's lowest site to a copy of it, less that site's energy. Against 5 measured barriers along steps, r²SCAN+rVV10's median error is 35% (0.27 eV), and against 10 measured Ehrlich–Schwoebel barriers it is 0.15 eV (120% of their mean size), with 0.68 eV the worst. PBEsol's are 39% and 136%, and RPBE's 30% and 98%. Always guessing the median measured value would err by 18% and 0.05 eV (44%), so both miss our marks. It was noticed afterwards that one measured descent probably counts from a trap at the step's brink. Counted so, r²SCAN+rVV10's median error falls to 0.10 eV (85%), which still misses. Real steps have kinks, at which descent can be easier."], "members": [{"member": "a B step (with a triangular microfacet) of Os(0001)", "r²SCAN+rVV10": 0.444, "PBEsol": 0.512, "RPBE": 0.337}, {"member": "an A step (with a square microfacet) of Os(0001)", "r²SCAN+rVV10": 0.517, "PBEsol": 0.561, "RPBE": 0.42}], "agreement": {"margin": 0.02, "all methods": {"on_each_member's_sign": {"agree": 2, "disagree": 0}, "on_each_pair's_order": {"agree": 1, "disagree": 0}}, "PBEsol against r²SCAN+rVV10": {"on_each_member's_sign": {"agree": 2, "disagree": 0}, "on_each_pair's_order": {"agree": 1, "disagree": 0}, "mean_difference": 0.056, "mean_absolute_difference_as_percent_of_the_mean_size": 11.7, "mean_absolute_difference_in_changes_between_members_as_percent_of_their_mean_size": 32.9}, "RPBE against r²SCAN+rVV10": {"on_each_member's_sign": {"agree": 2, "disagree": 0}, "on_each_pair's_order": {"agree": 1, "disagree": 0}, "mean_difference": -0.102, "mean_absolute_difference_as_percent_of_the_mean_size": 21.2, "mean_absolute_difference_in_changes_between_members_as_percent_of_their_mean_size": 13.7}}}, {"quantity": "Ehrlich–Schwoebel barrier, by a hop, in eV", "methods_and_checks": ["Plane-wave PAW in the DFT code. Sites and paths were searched on a learned potential that was corrected to each member's first method, and were converged in every semilocal one, while any hybrid's values are single points. The steps lie only four to six rows apart, and wider terraces weren't tried. That, the slab's thinness and its k-mesh can each move a small value by a large part of itself. An Ehrlich–Schwoebel barrier is the descent's saddle less that of the terrace's hop. Against 5 measured barriers along steps, r²SCAN+rVV10's median error is 35% (0.27 eV), and against 10 measured Ehrlich–Schwoebel barriers it is 0.15 eV (120% of their mean size), with 0.68 eV the worst. PBEsol's are 39% and 136%, and RPBE's 30% and 98%. Always guessing the median measured value would err by 18% and 0.05 eV (44%), so both miss our marks. It was noticed afterwards that one measured descent probably counts from a trap at the step's brink. Counted so, r²SCAN+rVV10's median error falls to 0.10 eV (85%), which still misses. Real steps have kinks, at which descent can be easier."], "members": [{"member": "a B step (with a triangular microfacet) of Os(0001)", "r²SCAN+rVV10": 0.044, "PBEsol": 0.048, "RPBE": 0.013}, {"member": "an A step (with a square microfacet) of Os(0001)", "r²SCAN+rVV10": -0.213, "PBEsol": -0.223, "RPBE": -0.303}], "agreement": {"margin": 0.02, "all methods": {"on_each_member's_sign": {"agree": 1, "disagree": 0, "too_close_to_tell": 1}, "on_each_pair's_order": {"agree": 1, "disagree": 0}}, "PBEsol against r²SCAN+rVV10": {"on_each_member's_sign": {"agree": 2, "disagree": 0}, "on_each_pair's_order": {"agree": 1, "disagree": 0}, "mean_difference": -0.003, "mean_absolute_difference_as_percent_of_the_mean_size": 5.4, "mean_absolute_difference_in_changes_between_members_as_percent_of_their_mean_size": 5.4}, "RPBE against r²SCAN+rVV10": {"on_each_member's_sign": {"agree": 1, "disagree": 0, "too_close_to_tell": 1}, "on_each_pair's_order": {"agree": 1, "disagree": 0}, "mean_difference": -0.0605, "mean_absolute_difference_as_percent_of_the_mean_size": 47.1, "mean_absolute_difference_in_changes_between_members_as_percent_of_their_mean_size": 23.0}}}, {"quantity": "energy at the step's foot, from the terrace, in eV", "methods_and_checks": ["Plane-wave PAW in the DFT code. Sites and paths were searched on a learned potential that was corrected to each member's first method, and were converged in every semilocal one, while any hybrid's values are single points. The steps lie only four to six rows apart, and wider terraces weren't tried. That, the slab's thinness and its k-mesh can each move a small value by a large part of itself. It is negative where the step's foot binds the adatom more strongly than the terrace does. It wasn't checked against measurements."], "members": [{"member": "a B step (with a triangular microfacet) of Os(0001)", "r²SCAN+rVV10": -0.526, "PBEsol": -0.581, "RPBE": -0.316}, {"member": "an A step (with a square microfacet) of Os(0001)", "r²SCAN+rVV10": -0.969, "PBEsol": -0.993, "RPBE": -0.701}], "agreement": {"margin": 0.02, "all methods": {"on_each_member's_sign": {"agree": 2, "disagree": 0}, "on_each_pair's_order": {"agree": 1, "disagree": 0}}, "PBEsol against r²SCAN+rVV10": {"on_each_member's_sign": {"agree": 2, "disagree": 0}, "on_each_pair's_order": {"agree": 1, "disagree": 0}, "mean_difference": -0.0395, "mean_absolute_difference_as_percent_of_the_mean_size": 5.3, "mean_absolute_difference_in_changes_between_members_as_percent_of_their_mean_size": 7.0}, "RPBE against r²SCAN+rVV10": {"on_each_member's_sign": {"agree": 2, "disagree": 0}, "on_each_pair's_order": {"agree": 1, "disagree": 0}, "mean_difference": 0.239, "mean_absolute_difference_as_percent_of_the_mean_size": 32.0, "mean_absolute_difference_in_changes_between_members_as_percent_of_their_mean_size": 13.1}}}, {"quantity": "adsorption energy at the step's foot, in eV", "methods_and_checks": ["Plane-wave PAW in the DFT code. Sites and paths were searched on a learned potential that was corrected to each member's first method, and were converged in every semilocal one, while any hybrid's values are single points. The steps lie only four to six rows apart, and wider terraces weren't tried. That, the slab's thinness and its k-mesh can each move a small value by a large part of itself. An adsorption energy is from the clean slab and the free atom, and is negative where the atom binds. Against 26 measured adsorption energies of metal atoms, nearly all on metals, r²SCAN+rVV10's median error is 26% (0.53 eV; always guessing the measured median gives 15%), and it binds too strongly in 21. That misses our mark of 10%."], "members": [{"member": "a B step (with a triangular microfacet) of Os(0001)", "r²SCAN+rVV10": -4.224, "PBEsol": -4.207, "RPBE": -3.007}, {"member": "an A step (with a square microfacet) of Os(0001)", "r²SCAN+rVV10": -4.609, "PBEsol": -4.558, "RPBE": -3.342}], "agreement": {"margin": 0.02, "all methods": {"on_each_member's_sign": {"agree": 2, "disagree": 0}, "on_each_pair's_order": {"agree": 1, "disagree": 0}}, "PBEsol against r²SCAN+rVV10": {"on_each_member's_sign": {"agree": 2, "disagree": 0}, "on_each_pair's_order": {"agree": 1, "disagree": 0}, "mean_difference": 0.034, "mean_absolute_difference_as_percent_of_the_mean_size": 0.8, "mean_absolute_difference_in_changes_between_members_as_percent_of_their_mean_size": 8.8}, "RPBE against r²SCAN+rVV10": {"on_each_member's_sign": {"agree": 2, "disagree": 0}, "on_each_pair's_order": {"agree": 1, "disagree": 0}, "mean_difference": 1.24, "mean_absolute_difference_as_percent_of_the_mean_size": 28.1, "mean_absolute_difference_in_changes_between_members_as_percent_of_their_mean_size": 13.0}}}]}